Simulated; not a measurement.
{"formula": "Zr3Ni4Bi4", "space_group": "I-42m", "property": "lattice thermal conductivity", "of": {"temperature_K": 600}, "method": {"name": "the phonons' Boltzmann equation with three-phonon, four-phonon and isotope scattering, and wave-like tunnelling between branches, on forces from r²SCAN", "program": "The DFT code, phono3py 4.13 and FourPhonon 1.3, with our own scripts for the force constants", "known_error": "In our test of r²SCAN near 300 K on 44 crystals that are bonded in three dimensions, it lay typically 13% above single crystals' measured values and 50% above polycrystals', and one in ten was off by a factor of 2."}, "notes": ["The crystal is taken as perfectly ordered, and any mixing of its elements on one kind of site, as in a solid solution, would usually lower the conductivity, and greatly if their masses differ widely.", "The conductivity is a mean over directions, for the perfect lattice as it is at 0 K, whether or not that survives to this temperature.", "The force constants were fitted to the forces in 126 randomly displaced supercells, with Born charges found by perturbation theory with r²SCAN.", "The strongest bonds set the cubic forces' share, which says little of a loosely held atom.", "The carriers' medians are weighted by the heat that each mode carries, and that of the free path needn't be the product of the other two. These medians follow whichever modes still carry the heat, so more scattering can raise them.", "Branches are counted from the lowest at each wavevector.", "The phonons' mesh has 810 wavevectors, and a listed mode's share of the heat is that of all its equivalent wavevectors together. The modes nearest Γ also stand for the longer waves that the mesh misses, so their shares, and those of the lowest frequencies, depend on the mesh.", "Tunnelling between branches is in the conductivity, and is left out of the shares of the heat and of the medians.", "An element's sites are numbered in the order in which the structure lists them.", "Wavevectors q are in the reciprocal axes of the conventional cell.", "The vibrations are calculated without spin–orbit coupling, which can shift them with such heavy atoms."], "caution": "The crystal's structure or ground state is in some doubt; see the notes after the results.", "values": {"conductivity_W_per_m_K": 3.1, "isotopically_pure_conductivity_W_per_m_K": 3.1, "conductivity_in_100_nm_grains_W_per_m_K": 2.0, "conductivity_by_axis_within_one_100_nm_grain_W_per_m_K": {"a": 2.1, "b": 2.1, "c": 2.0}, "frequency_below_which_heat_is_carried_in_100_nm_grains_cm-1": {"50%": 51, "90%": 110}, "percent_of_heat_by_the_lowest_three_branches_in_100_nm_grains": 66, "lattice_thermal_diffusivity_mm2_per_s": 1.6, "isochoric_heat_capacity_MJ_per_m3_K": 1.91, "heat_carriers": {"median_free_path_nm": 47, "median_speed_km_per_s": 2.2, "median_lifetime_ps": 21, "percent_of_heat_capacity_that_carries_half_the_heat": 0.76}, "frequency_below_which_heat_is_carried_cm-1": {"50%": 40, "90%": 101}, "percent_of_heat_by_frequency_cm-1": {"0 to 20": 12, "20 to 40": 38, "40 to 60": 24, "60 to 80": 6, "80 to 100": 9, "100 to 120": 6, "over 120": 5}, "percent_of_heat_by_branch": {"1": 26, "2": 24, "3": 27, "4": 2, "5": 1, "6": 1, "7 to 33": 18}, "modes_that_carry_the_most_heat": [{"branch": 3, "at": "q = (1/9, 0, 1/5)", "equivalent_wavevectors": 8, "frequency_cm-1": 34, "speed_km_per_s": 4.0, "lifetime_ps": 37, "percent_of_heat": 5.6}, {"branch": 3, "at": "q = (1/9, 0, 0)", "equivalent_wavevectors": 4, "frequency_cm-1": 27, "speed_km_per_s": 4.3, "lifetime_ps": 40, "percent_of_heat": 4.3}, {"branch": 1, "at": "q = (1/9, 0, 1/5)", "equivalent_wavevectors": 8, "frequency_cm-1": 19, "speed_km_per_s": 2.3, "lifetime_ps": 59, "percent_of_heat": 3.0}, {"branch": 3, "at": "q = (0, 0, 1/5)", "equivalent_wavevectors": 2, "frequency_cm-1": 24, "speed_km_per_s": 4.3, "lifetime_ps": 63, "percent_of_heat": 2.9}, {"branch": 3, "at": "q = (1/9, 1/9, 1/5)", "equivalent_wavevectors": 8, "frequency_cm-1": 42, "speed_km_per_s": 3.9, "lifetime_ps": 22, "percent_of_heat": 2.8}, {"branch": 1, "at": "q = (1/9, 0, 0)", "equivalent_wavevectors": 4, "frequency_cm-1": 14, "speed_km_per_s": 2.3, "lifetime_ps": 89, "percent_of_heat": 2.7}, {"branch": 3, "at": "q = (1/9, 1/9, 0)", "equivalent_wavevectors": 4, "frequency_cm-1": 36, "speed_km_per_s": 4.0, "lifetime_ps": 31, "percent_of_heat": 2.4}, {"branch": 2, "at": "q = (1/9, 0, 1/5)", "equivalent_wavevectors": 8, "frequency_cm-1": 21, "speed_km_per_s": 2.5, "lifetime_ps": 41, "percent_of_heat": 2.4}], "heat_capacity_weighted_anharmonic_linewidth_percent_of_frequency": 1.4, "cubic_forces_at_classical_thermal_displacements_percent_of_harmonic": 19, "four_phonon_percent_of_heat_carrying_phonons_scattering": 6, "tunnelling_percent_of_conductivity": 5}, "structure": {"cell": {"a": 6.205, "c": 12.228}, "sites": [["Zr", "2a", 0, 0, 0], ["Zr", "4d", 0, 0.5, 0.25], ["Ni", "8i", 0.2345, 0.2345, 0.1301], ["Bi", "4c", 0, 0.5, 0], ["Bi", "4e", 0, 0, 0.2682]], "relaxed_in": "r²SCAN", "starting_structure": "a calculated one from the Open Quantum Materials Database"}, "ground_state": {"method": "r²SCAN", "program": "dft", "energy_above_hull_meV_per_atom": 0, "magnetic_order": "none"}, "notes_on_the_results": {"notes": ["The conductivity is the same in every direction, to within 0.1%.", "The conductivity would be 6% higher without four-phonon scattering, and unchanged in the relaxation-time approximation.", "Our own correction for the longest sound waves, which phono3py's mesh samples poorly, gives 13% of the conductivity.", "The grains' walls are taken to scatter every phonon. The conductivity in grains includes 0.14 W/(m K) of tunnelling, which was calculated again with the walls' scattering added to the modes' widths. The values by axis within one grain include tunnelling.", "Tunnelling isn't calculated again for the mean values without four-phonon scattering and with one isotope of each element, but is held at 0.14 W/(m K).", "By the fitted force constants, the lowest optical mode at Γ is 73 cm⁻¹, moving the atoms mostly perpendicular to c, with 91% of its kinetic energy on Bi (82% on Bi1); and the lowest mode of the waves that double the cell, at the zone-boundary point q = (0, 0, 1), is 51 cm⁻¹, moving the atoms mostly perpendicular to c, with 71% of its kinetic energy on Bi (39% on Bi2 and 32% on Bi1), 16% on Zr (16% on Zr2) and 13% on Ni. A mode can be low because its atoms are heavy, so these shares needn't show which atom is held most loosely.", "A separate calculation of its harmonic spectrum, by frozen waves, found no imaginary mode at its own wavevectors.", "The remaining notes are on the crystal's structure and ground state.", "Spin–orbit coupling narrows the gap in r²SCAN little, if at all. In our tests on such compounds of Pb, Bi or Po, that gap was typically 20 to 30% narrower than HSE06's, which may itself be too wide."]}, "run_times": {"this_property": ["Drawing of randomly displaced supercells: 1 s on 4 vCPUs (Intel Xeon).", "r²SCAN single point, 102 runs: from 10 s (55 atoms, 6 k-points) to 36 s (55 atoms, 16 k-points) on 16 vCPUs, summing to 35 min.", "r²SCAN single point, 28 runs (33 atoms): from 24 s (9 k-points) to 46 s (12 k-points) on 4 vCPUs (AMD EPYC), summing to 16 min.", "r²SCAN DFPT permittivity and Born charges with their ground state (11 atoms, 5×5×5 k-mesh, further k-points of its own for the field's response): 46 s on 16 vCPUs (AMD EPYC).", "phono3py and FourPhonon, phonon Boltzmann transport with three-phonon scattering and randomly sampled four-phonon processes, after a fit of force constants to given forces (11 atoms, 810 three-phonon q-points): 4.2 min on 16 vCPUs (AMD EPYC).", "Together these used 12 vCPU-hours."]}}